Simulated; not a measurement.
{"fragment": "(CH3)2NNH2", "formula": "C2H8N2", "covered_by": "F*, 10 in the cell, or 9.9 a nm²", "face": "Rh(111)", "about": "Part of a network of reactions for the thermal atomic layer deposition of Rh on itself. The slab was cut from the crystal at rev-vdW-DF2's lattice (a = 3.811 Å), and is 6.6 Å thick, with its lowest 50% of atoms held. In rev-vdW-DF2's tests of this slab with Cl, CO and an adatom, a finer k-mesh than the energies' moved an energy of adsorption by up to 0.01 eV (0.6%), a wider cell (where the site was the same) by 0.04 eV (2.1%), and more held layers by 0.06 eV (3.0%), where the percentages are of those energies' mean size. The clean slab has no moment in rev-vdW-DF2, but r²SCAN+rVV10 has a magnetic state that is 3 meV an atom lower, which isn't used.", "method": "Plane-wave PAW DFT in our DFT code. rev-vdW-DF2 made the structures and vibrations, from starts that learned potentials proposed, and r²SCAN+rVV10, optB88-vdW and RPBE are single points on those structures. optB88-vdW is close kin to rev-vdW-DF2, so their agreement shows little. RPBE has no dispersion, so it binds large fragments too weakly, to the slab and to each other. A star marks what is adsorbed. Energies are electronic, with no zero-point energy unless they say so. PET-MAD ran with D3 dispersion. The slab is Rh64, with its lowest 32 atoms held, in a cell of 1.01 nm² by 25 Å, with a dipole correction. Its k-mesh is 2×2 shifted for structures and 3×3 shifted for energies, which are extrapolated from a Gaussian smearing of 0.2 eV. Each energy had a search for lower electronic states. rev-vdW-DF2's also tested for a magnet, and the other methods have spin only where it found one. In a bond or a structure the slab's atoms are marked (s) and the layer's (l), and z is from the slab's highest atom under the layer alone. Atoms count as bonded within 1.22 times the sum of their covalent radii plus 0.1 Å, and hollows of different stacking aren't told apart. Wavenumbers are with the slab held still, so by the reduced mass the stretch of a bond to one of its atoms is too low, by up to about half where that atom is much the lighter. The layer is held still too, so the stretch of a heavy atom's bond to one of its light atoms can be several times too low. The layer's copies are spectators, and whatever the equation names is added to them. Every structure has that same count, which stay whole on the slab but are arranged anew, and its energy is taken against the layer alone, as its own search arranged it, which needn't be the lowest way. What is added can squeeze the spectators into the rest of a small cell, which can cost more than on a wide face at this coverage. Only a metal atom that is added, bare or in a complex, may bond to spectators, and not if one of its ligands is their like. Any other bond to one counts as another species, and so as another step. Whether such a layer would form, or last at a process's temperature, isn't tested here.", "the_layer_alone_in_rev-vdW-DF2": {"copies_by_their_bonds": {"F to 2 Rh": 4, "F to 1 Rh": 3, "F to 3 Rh": 3}}, "known_errors": ["Against 9 binding energies of H, O and small molecules on Ru, Rh and Ir, derived from measurements, the mean absolute error was 0.33 eV (29% of the mean size) in rev-vdW-DF2, 0.49 (43%) in r²SCAN+rVV10, 0.33 (29%) in optB88-vdW and 0.29 (25%) in RPBE. In rev-vdW-DF2, all of them were too strong. RPBE's error is mostly that of NH₃ and two alkanes, which it binds too weakly or not at all. In rev-vdW-DF2, 7 differences between them of over 0.2 eV (0.61 on average) were 25% off, and 100% had the right sign. So rev-vdW-DF2 missed our pass mark (0.2 eV and 25%, with differences under 50% off and 85% right in sign). Trends between faces are barely tested. No measured case had a halogen, a precursor or a large ligand, or was on Mo or a compound.", "That check is of clean faces. Among spectators only two values were checked, water's binding among O on Ru and CO's barrier to burning among O on Rh (with 0.44 of a layer, against the measured 0.5), and the mean absolute error was 0.18 eV (20% of the mean size) in rev-vdW-DF2, 0.33 (37%) in r²SCAN+rVV10, 0.18 (21%) in optB88-vdW and 0.27 (30%) in RPBE. These are too few for a pass.", "A lower arrangement may exist. A fragment that is no step's reactant has seldom had such a start.", "Of 161 random states and tops on covered faces, a search twice as long from another seed found one lower by over 0.1 eV for 29 (18%), by 1.12 eV at most, and only a higher one for 25. It found one for 1 of the 2 that had none.", "In 14 random cases with no spin in the narrower cells, VASP's r²SCAN+rVV10 gave the saddles' heights over their two ends within 0.008 eV of this program's on average (1.0% of their mean size), and 0.04 eV at worst."], "search": "The learned potential PET-MAD relaxed 72 starts, and then 32 changes to the lowest. Another learned potential relaxed the lowest again. DFT relaxed 5 of the proposed structures.", "reaction": "(CH3)2NNH2(g) → (CH3)2NNH2*", "its_energy_eV": {"covered": {"rev-vdW-DF2": -3.1, "r²SCAN+rVV10": -3.23, "optB88-vdW": -3.21, "RPBE": -1.87, "range": "1.36 eV, 48% of their mean size (0.13 eV without RPBE)", "signs": "agree"}, "clean": {"rev-vdW-DF2": -1.7, "r²SCAN+rVV10": -1.99, "optB88-vdW": -1.72, "RPBE": -0.36}}, "rise_from_the_clean_face_eV": {"rev-vdW-DF2": -1.4, "r²SCAN+rVV10": -1.25, "optB88-vdW": -1.49, "RPBE": -1.51, "range": "0.26 eV, 18% of their mean size (0.24 eV without RPBE)", "signs": "agree"}, "in_rev-vdW-DF2": {"bonded": "N to 1 Rh", "bonded_on_the_clean_face": "N to 1 Rh (×2)", "bonds_to_the_slab_Å": {"N10–Rh(s)": [2.3]}, "own_bonds_Å": {"C1–N5": 1.45, "N5–C6": 1.45, "N5–N10": 1.33}, "bader_charge_e": 0.98, "bader_charges_e": {"C1": 0.32, "N5": -0.59, "C6": 0.32, "N10": -0.63}, "work_function_eV": {"the_layer_alone": 7.8, "with_it": 5.74}, "wavenumbers_cm-1": "96 109 120 133 154 161 198 248 378 428 516 804 839 1022 1027 1047 1101 1152 1187 1360 1371 1402 1410 1416 1429 1476 1485 1561 2736 2852 2931 2939 3006 3008 3054 3060", "to_the_nearest_spectators_Å": ["H11–F(l) 1.59", "H12–F(l) 1.63", "H9–F(l) 2.18"], "structure_Å": "C1 0.00 0.00 3.73; H2 -0.19 -0.03 4.81; H3 -0.95 0.22 3.21; H4 0.74 0.77 3.48; N5 0.50 -1.30 3.33; C6 -0.10 -2.52 3.81; H7 0.52 -3.38 3.53; H8 -0.18 -2.45 4.91; H9 -1.11 -2.64 3.38; N10 1.39 -1.36 2.34; H11 2.01 -0.50 2.30; H12 1.91 -2.28 2.33; Rh(s) 1.05 -1.39 0.06; F(l) 2.58 0.95 1.95; F(l) 2.28 -3.83 1.97; F(l) -1.88 -1.26 1.89"}, "run_times": ["a search for a fragment's layers with the learned potential PET-MAD (88 atoms): 1,709 s on 16 vCPUs (AMD EPYC).", "anneals by molecular dynamics, and relaxations with a learned potential, and not DFT (74 atoms): 104 s on one shared H100.", "relaxations with a learned potential, and not DFT, 2 runs (74 to 86 atoms): 1 s each on one shared H100.", "rev-vdW-DF2 relaxation of a slab in our DFT code, 9 runs (74 to 86 atoms): 43 to 172 s each on 16 vCPUs (AMD EPYC, Intel Xeon).", "rev-vdW-DF2 single point on a slab in our DFT code, with a search for lower electronic states, 5 runs (74 to 86 atoms): 21 to 682 s each on 16 vCPUs (AMD EPYC, Intel Xeon).", "a search for a fragment's poses with the learned potential PET-MAD (76 atoms): 372 s on 16 vCPUs (AMD EPYC).", "a search for a fragment's poses among spectators with the learned potential PET-MAD (86 atoms): 351 s on 16 vCPUs (Intel Xeon).", "r²SCAN+rVV10 single point on a slab in our DFT code, with a search for lower electronic states, 2 runs (74 to 86 atoms): 264 to 402 s each on 16 vCPUs (AMD EPYC, Intel Xeon).", "optB88-vdW single point on a slab in our DFT code, with a search for lower electronic states, 2 runs (74 to 86 atoms): 85 to 104 s each on 16 vCPUs (AMD EPYC, Intel Xeon).", "RPBE single point on a slab in our DFT code, with a search for lower electronic states, 2 runs (74 to 86 atoms): 83 to 125 s each on 16 vCPUs (Intel Xeon).", "rev-vdW-DF2 force constants of an adsorbate by finite differences in our DFT code, 2 runs (86 atoms): 849 to 1,169 s each on 16 vCPUs (Intel Xeon)."]}